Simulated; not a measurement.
{"formula": "Na2RuO3", "space_group": "C2/c", "property": "surface energy and band edges", "of": {"face": "(0 0 1)", "termination": "half a plane of Na, with 3 O at 1.56 Å beneath it as cut"}, "method": {"name": "r²SCAN on a slab, with HSE06 for the band edges that are marked so", "program": "dft"}, "notes": ["The cut leaves half of one plane on each side, and a face that ends in a whole plane can have very different values.", "The cut breaks 35.6 Na–O (2.26 to 2.46 Å) bonds per nm², for the two new faces together.", "The slab is bare and stoichiometric. A learned potential (PET-OMat) chose its cut and starting positions, from which r²SCAN relaxed it, with its middle held.", "The remaining notes are on the crystal's structure and ground state.", "r²SCAN can choose the wrong magnetic order, or give one to a crystal that really has none."], "caution": "Some of these results are doubtful; see the notes after them.", "structure": {"cell": {"a": 5.424, "b": 9.311, "c": 10.711, "beta": 99.79}, "sites": [["Na", "4c", 0.25, 0.25, 0], ["Na", "4e", 0, 0.5854, 0.25], ["Na", "8f", 0.2386, 0.4201, 0.5012], ["Ru", "4e", 0, 0.2525, 0.25], ["Ru", "4e", 0, 0.9173, 0.25], ["O", "8f", 0.0979, 0.0852, 0.1473], ["O", "8f", 0.1438, 0.4004, 0.146], ["O", "8f", 0.1446, 0.2295, 0.6466]], "relaxed_in": "r²SCAN", "starting_structure": "a measured one from the Crystallography Open Database", "slab": {"atoms": 96, "thickness_A": 21.1, "surface_cell": {"a": 5.35, "b": 9.44, "gamma": 90.0}}}, "values": {"surface_energy_J_per_m2": null, "ionisation_energy_eV": null, "electron_affinity_eV": null}, "ground_state": {"method": "r²SCAN", "program": "dft", "energy_above_hull_meV_per_atom": 0, "magnetic_order": "antiferromagnetic"}, "notes_on_the_results": {"notes": ["Those differ slightly, which adds to the error of any difference between the runs, and can by itself fail a check.", "The slab, or the cell that it's set against, may not have kept the crystal's state of spins and orbitals, since the slab has under a quarter of that cell's gap. So its figures are unreliable, and none is given as a value.", "The remaining notes are on the crystal's structure and ground state.", "In its magnetic order, a distortion strains the crystal by up to 0.8% and shifts atoms by up to 0.05 Å, which is averaged out in the structure that is given.", "Without a U, the gap in r²SCAN of a compound with moments on an open d shell can be several times too narrow.", "The ground state leaves out spin–orbit coupling, which is strong on Ru, and can change or remove the moments, and with them the order and any gap."], "on_the_method": {"known_error": "None applies, since it gives no value."}}, "run_times": {"this_property": ["The learned potential PET-OMat, first guess at the structure, which DFT may not use (48 atoms): 12 s on 4 vCPUs (Intel Xeon).", "The learned potential PET-OMat, screening and relaxations of candidate slabs, 6 runs: from 7 s (at most 96 atoms) to 8.2 min (at most 200 atoms, 8 faces) on 16 vCPUs, summing to 18 min.", "r²SCAN relaxation in a fixed cell, 7 runs (spin-polarised, cell with vacuum): from 4.4 min (48 atoms, 28 k-points, 3 steps) to 15 min (144 atoms, 6 k-points, 20 steps) on 16 vCPUs, summing to 72 min.", "r²SCAN relaxation in a fixed cell (240 atoms, 9 k-points, spin-polarised, cell with vacuum, 7 steps): 14 min on 32 vCPUs (AMD EPYC).", "r²SCAN single point, 11 runs (spin-polarised): from 64 s (48 atoms, 72 k-points) to 24 min (240 atoms, 9 k-points, cell with vacuum) on 16 vCPUs, summing to 81 min.", "r²SCAN single point with band energies, 6 runs (spin-polarised): from 18 s (48 atoms, 16 k-points, bands at 1 k-point) to 55 min (240 atoms, 9 k-points, bands at 14 k-points, cell with vacuum) on 16 vCPUs, summing to 1.7 h.", "r²SCAN relaxation in a fixed cell, 3 runs (spin-polarised, cell with vacuum): from 12 min (48 atoms, 15 k-points, 6 steps) to 7.0 h (144 atoms, 9 k-points, 9 steps) on 16 vCPUs (AMD EPYC), summing to 9.7 h.", "r²SCAN single point, 2 runs (48 atoms, spin-polarised, cell with vacuum): 2.6 min (12 k-points) and 19 min (66 k-points) on 16 vCPUs (AMD EPYC).", "r²SCAN single point (96 atoms, 66 k-points, spin-polarised, cell with vacuum): 83 min on 32 vCPUs (AMD EPYC).", "HSE06 single point with band energies (48 atoms, 16 k-points, bands at 2 k-points, spin-polarised): 1.8 min on 32 vCPUs (AMD EPYC).", "HSE06 single point (48 atoms, 12 k-points, spin-polarised, cell with vacuum): 83 min on 16 vCPUs (AMD EPYC).", "Together these used 308 vCPU-hours.", "These runs were for 5 cuts of its faces together."]}}